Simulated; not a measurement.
{"material": "amorphous Ti₀.₇Nb₀.₃O₁.₅₆N₀.₃₉ on GaN", "family": "amorphous insulators on GaN and silicon carbide", "design": {"channel": "GaN", "host": "Ti", "guest": "Nb", "share": 0.3, "nitrogen": 0.2}, "what": "one cell of amorphous Ti₀.₇Nb₀.₃O₁.₅₆N₀.₃₉", "formula": "Nb11Ti26N15O57", "method": "Quenched from the melt with the learned potential PET-MAD, which also gave the vibrations, and relaxed with its cell in r²SCAN (our DFT code). The gap with vibrations is from one snapshot, so its difference from the gap at rest is noisy. A gap is at Γ. It passes over one filled level for every 20 anions, and up to as many empty ones that are spread over fewer than ten atoms. The optical permittivity is from r²SCAN in VASP.", "check_against_measurements": {"summary": "Barriers for holes were compared with 18 photoemission values from three groups, mostly of simple oxides on GaN. A change of insulator within one group's values was 0.63 eV off, against 1.03 eV for predicting no change, but among the metal oxides alone it was hardly better than predicting no change. Barriers for electrons failed the same check (1.6 eV off, no better than no change), and oxynitrides, the interface's own dipole and the other properties are unchecked.", "properties": {"barrier for holes": {"bar": "missed, with an error in a change of 0.63 eV, where 0.5 was allowed and predicting no change gives 1.03", "least_change_taken_as_resolved": "0.65 eV"}}, "failed": {"barrier for electrons": "an error in a change of 1.63 eV, against a bar of 0.50 and 1.60 for predicting no change"}}, "known_limit": "Against 12 measured cases on GaN and SiC, ten of this method's conduction edges were within about 0.8 eV, as often high as low. MgO's was about 3 eV too low, and that of an oxide of Al and Ti 1.5 eV too high. So a change in the barrier for electrons between insulators was no better than predicting none.", "caveats": ["By our own rule, a cell is partly crystallised if its cations' strongest Bragg peak is over half a perfect crystal's. Glassy ones have 0.15 to 0.4 of it, and some lie between.", "The hybrid's gaps of these glasses can miss those of real films by about 2 eV either way. Silica's is 9.9 eV against a measured 8.9 (Afanas'ev and Stesmans, 2000), and MgO's barriers on GaN are 2.3 eV for holes and 0.1 for electrons, against a measured 1.2 and 2.8 (Supardan and colleagues, 2019)."], "quench_ps": 14.7, "partly_crystallised": false, "density_g_cm3": 3.885, "optical_permittivity_zz": 5.67, "gap_ev": {"r2scan": 2.696, "hse06": 3.633, "dielectric_dependent_pbe0": 3.786, "dielectric_dependent_pbe0_with_vibrations": 3.506}, "cations": {"Nb": {"anions_around": 5.455, "median_bond_angstrom": 1.983}, "Ti": {"anions_around": 5.423, "median_bond_angstrom": 1.955}}, "largest_force_left_ev_angstrom": 0.046, "structure_from_learned_potential": {"lattice_angstrom": [[11.509, 0.0, 0.0], [0.0, 11.509, 0.0], [0.0, 0.0, 11.509]], "sites_fractional": [["O", 0.6681, 0.2871, 0.017], ["O", 0.9626, 0.6454, 0.0719], ["O", 0.8575, 0.2532, 0.1227], ["O", 0.7815, 0.7547, 0.5135], ["N", 0.8032, 0.0839, 0.8928], ["O", 0.4639, 0.2212, 0.1616], ["Ti", 0.0809, 0.8059, 0.4559], ["Ti", 0.6438, 0.3016, 0.7314], ["Ti", 0.3609, 0.7093, 0.5032], ["O", 0.8496, 0.6417, 0.2597], ["Ti", 0.5462, 0.2645, 0.3177], ["O", 0.4074, 0.2396, 0.8522], ["N", 0.6121, 0.1348, 0.7643], ["Ti", 0.0306, 0.2025, 0.0916], ["Ti", 0.7031, 0.9988, 0.7815], ["O", 0.859, 0.5717, 0.7095], ["Nb", 0.5344, 0.3504, 0.0795], ["O", 0.6723, 0.8976, 0.6424], ["N", 0.4526, 0.4692, 0.9944], ["O", 0.3193, 0.4848, 0.2975], ["Nb", 0.118, 0.8538, 0.832], ["Nb", 0.5031, 0.7411, 0.2015], ["Ti", 0.5265, 0.0566, 0.1432], ["O", 0.2048, 0.8739, 0.9681], ["N", 0.5129, 0.3924, 0.7008], ["N", 0.0738, 0.1755, 0.2615], ["Ti", 0.6299, 0.7296, 0.905], ["O", 0.8525, 0.9915, 0.7017], ["O", 0.1495, 0.7334, 0.3224], ["N", 0.5964, 0.3998, 0.2207], ["Nb", 0.7794, 0.3695, 0.2129], ["O", 0.1937, 0.327, 0.8361], ["O", 0.9766, 0.2397, 0.4507], ["O", 0.3012, 0.2308, 0.3744], ["Ti", 0.7829, 0.7601, 0.3542], ["O", 0.428, 0.9744, 0.786], ["Nb", 0.345, 0.3701, 0.7532], ["N", 0.9706, 0.4559, 0.9074], ["O", 0.1408, 0.406, 0.4126], ["Nb", 0.2141, 0.1092, 0.3173], ["N", 0.3651, 0.5425, 0.5234], ["O", 0.3958, 0.0414, 0.0157], ["O", 0.0871, 1.0, 0.7672], ["Ti", 0.0586, 0.5131, 0.0512], ["Ti", 0.7556, 0.143, 0.0353], ["Nb", 0.0418, 0.3508, 0.8002], ["Nb", 0.9269, 0.9035, 0.0722], ["O", 0.0607, 0.3587, 0.1288], ["O", 0.0675, 0.4603, 0.6773], ["O", 0.0226, 0.6836, 0.5345], ["Ti", 0.268, 0.6251, 0.2512], ["N", 0.943, 0.2287, 0.7016], ["Ti", 0.6313, 0.7315, 0.6096], ["Ti", 0.006, 0.6073, 0.6708], ["O", 0.698, 0.0575, 0.1646], ["O", 0.1934, 0.5528, 0.987], ["O", 0.7104, 0.2439, 0.3317], ["O", 0.5517, 0.0919, 0.3138], ["O", 0.9462, 0.8032, 0.3434], ["O", 0.9665, 0.9288, 0.5135], ["O", 0.8828, 0.0423, 0.2916], ["O", 0.393, 0.7164, 0.3413], ["Ti", 0.7787, 0.6492, 0.0945], ["Nb", 0.3574, 0.5892, 0.9592], ["O", 0.7789, 0.4898, 0.0964], ["O", 0.2913, 0.0003, 0.221], ["O", 0.1366, 0.0145, 0.4227], ["O", 0.5033, 0.8965, 0.1693], ["O", 0.4497, 0.7211, 0.8871], ["Ti", 0.0354, 0.3411, 0.319], ["O", 0.6337, 0.6748, 0.7519], ["Nb", 0.9471, 0.0963, 0.8036], ["Ti", 0.7245, 0.0694, 0.3341], ["O", 0.5917, 0.0896, 0.9958], ["O", 0.6319, 0.7155, 0.3005], ["O", 0.1636, 0.1165, 0.0522], ["O", 0.0528, 0.8476, 0.1495], ["O", 0.1127, 0.5681, 0.2043], ["O", 0.2287, 0.7923, 0.5198], ["O", 0.0527, 0.7111, 0.7811], ["Ti", 0.9724, 0.0725, 0.4111], ["O", 0.8013, 0.8215, 0.1306], ["N", 0.4847, 0.3525, 0.4365], ["Ti", 0.3012, 0.3955, 0.4327], ["N", 0.7749, 0.6576, 0.9313], ["Ti", 0.822, 0.5196, 0.8551], ["O", 0.6188, 0.5929, 0.5237], ["O", 0.0093, 0.2075, 0.9178], ["O", 0.2924, 0.3379, 0.6082], ["O", 0.2572, 0.8084, 0.7514], ["O", 0.7223, 0.9182, 0.3901], ["Ti", 0.2571, 0.9947, 0.0636], ["Ti", 0.8048, 0.9303, 0.5484], ["Ti", 0.4103, 0.8224, 0.7573], ["Ti", 0.0085, 0.6996, 0.228], ["O", 0.6081, 0.6889, 0.0739], ["Nb", 0.5132, 0.4709, 0.5479], ["N", 0.3619, 0.6672, 0.1243], ["O", 0.3237, 0.5257, 0.7983], ["O", 0.7225, 0.3179, 0.5939], ["O", 0.6499, 0.8816, 0.8809], ["O", 0.7285, 0.3965, 0.8263], ["O", 0.9648, 0.8827, 0.9169], ["Ti", 0.8552, 0.2378, 0.5578], ["O", 0.9241, 0.0654, 0.0788], ["N", 0.4676, 0.7739, 0.6086], ["Ti", 0.4807, 0.1029, 0.8662], ["N", 0.8928, 0.4132, 0.3149], ["N", 0.8115, 0.0942, 0.4955]]}, "structure_after_r2scan": {"lattice_angstrom": [[11.221, 0.498, -0.249], [0.498, 11.116, -0.039], [-0.249, -0.039, 11.641]], "sites_fractional": [["O", 0.6467, 0.3058, 0.9534], ["O", 0.9505, 0.6331, 0.0693], ["O", 0.8427, 0.2597, 0.1156], ["O", 0.7864, 0.7507, 0.4973], ["N", 0.8017, 0.0265, 0.9324], ["O", 0.425, 0.2091, 0.1544], ["Ti", 0.0844, 0.7641, 0.4673], ["Ti", 0.6518, 0.3027, 0.7798], ["Ti", 0.3807, 0.7013, 0.5076], ["O", 0.8787, 0.639, 0.2575], ["Ti", 0.507, 0.2808, 0.3072], ["O", 0.3906, 0.2336, 0.8745], ["N", 0.6143, 0.1287, 0.7799], ["Ti", 0.0369, 0.218, 0.0824], ["Ti", 0.7016, 0.9845, 0.79], ["O", 0.8341, 0.6365, 0.6798], ["Nb", 0.4996, 0.3173, 0.0449], ["O", 0.687, 0.8829, 0.6468], ["N", 0.3918, 0.4501, 0.9891], ["O", 0.3554, 0.451, 0.3001], ["Nb", 0.1338, 0.8192, 0.8356], ["Nb", 0.5056, 0.7409, 0.2148], ["Ti", 0.5345, 0.0605, 0.1578], ["O", 0.2262, 0.8669, 0.976], ["N", 0.5103, 0.3852, 0.734], ["N", 0.0958, 0.238, 0.2418], ["Ti", 0.6167, 0.7321, 0.9134], ["O", 0.8524, 0.9846, 0.715], ["O", 0.1639, 0.6782, 0.3335], ["N", 0.5727, 0.372, 0.1809], ["Nb", 0.7658, 0.3685, 0.2206], ["O", 0.1542, 0.3213, 0.8027], ["O", 0.9925, 0.239, 0.4831], ["O", 0.333, 0.2279, 0.3716], ["Ti", 0.8017, 0.7705, 0.3457], ["O", 0.3933, 0.9972, 0.7591], ["Nb", 0.3262, 0.3681, 0.763], ["N", 0.9817, 0.5285, 0.8419], ["O", 0.1537, 0.4242, 0.4199], ["Nb", 0.2234, 0.1283, 0.3079], ["N", 0.3815, 0.535, 0.5361], ["O", 0.4121, 0.0113, 0.0064], ["O", 0.1014, 0.9871, 0.7868], ["Ti", 0.0613, 0.5414, 1.0], ["Ti", 0.7399, 0.1547, 0.0265], ["Nb", 0.9936, 0.3436, 0.8226], ["Nb", 0.9228, 0.9113, 0.0685], ["O", 0.0437, 0.3757, 0.0101], ["O", 0.9575, 0.4122, 0.6503], ["O", 0.0397, 0.6337, 0.5328], ["Ti", 0.2877, 0.5917, 0.2473], ["N", 0.9275, 0.1985, 0.7211], ["Ti", 0.6634, 0.7089, 0.6165], ["Ti", 0.9878, 0.5827, 0.673], ["O", 0.7078, 0.0759, 0.1652], ["O", 0.1713, 0.6485, 0.9408], ["O", 0.6961, 0.2673, 0.3393], ["O", 0.5556, 0.11, 0.3127], ["O", 0.9699, 0.8009, 0.3429], ["O", 0.9765, 0.9135, 0.5263], ["O", 0.9029, 0.077, 0.3148], ["O", 0.414, 0.7011, 0.3457], ["Ti", 0.7726, 0.6593, 0.1147], ["Nb", 0.3424, 0.6106, 0.9625], ["O", 0.7456, 0.5041, 0.1216], ["O", 0.277, 0.0024, 0.2097], ["O", 0.1493, 0.0509, 0.4202], ["O", 0.5036, 0.9041, 0.2013], ["O", 0.4498, 0.7023, 0.8795], ["Ti", 0.0303, 0.3423, 0.365], ["O", 0.6428, 0.6426, 0.767], ["Nb", 0.9501, 0.0573, 0.828], ["Ti", 0.741, 0.0986, 0.3525], ["O", 0.5727, 0.128, 0.0114], ["O", 0.6634, 0.6988, 0.2782], ["O", 0.1691, 0.1398, 0.0225], ["O", 0.0561, 0.8227, 0.1406], ["O", 0.1535, 0.5596, 0.1522], ["O", 0.2372, 0.7877, 0.5168], ["O", 0.0501, 0.7234, 0.7391], ["Ti", 0.9802, 0.0698, 0.4497], ["O", 0.8061, 0.8359, 0.1472], ["N", 0.5027, 0.3376, 0.4621], ["Ti", 0.3142, 0.3946, 0.4608], ["N", 0.7737, 0.6746, 0.945], ["Ti", 0.8011, 0.5649, 0.8252], ["O", 0.6334, 0.5768, 0.5294], ["O", 0.9534, 0.2034, 0.9249], ["O", 0.2956, 0.3279, 0.611], ["O", 0.2733, 0.7935, 0.7514], ["O", 0.7375, 0.9323, 0.386], ["Ti", 0.2632, 0.9997, 0.0504], ["Ti", 0.807, 0.9325, 0.5507], ["Ti", 0.4248, 0.8334, 0.7521], ["Ti", 0.0313, 0.6866, 0.2204], ["O", 0.5981, 0.7126, 0.0695], ["Nb", 0.5426, 0.4462, 0.574], ["N", 0.3753, 0.6632, 0.125], ["O", 0.2908, 0.5255, 0.7847], ["O", 0.709, 0.3348, 0.6269], ["O", 0.5861, 0.8892, 0.8567], ["O", 0.7911, 0.4022, 0.8302], ["O", 0.9811, 0.8744, 0.9189], ["Ti", 0.8683, 0.277, 0.5948], ["O", 0.9739, 0.0592, 0.1028], ["N", 0.4877, 0.7709, 0.6145], ["Ti", 0.468, 0.0863, 0.8664], ["N", 0.885, 0.4151, 0.3222], ["N", 0.8124, 0.1038, 0.5114]]}, "run_times": ["r²SCAN and HSE06 on the channel's crystal in our DFT code (4 atoms): 11 s on 16 vCPUs (Intel Xeon).", "melt, quench and vibrations of the glass with PET-MAD, 6 runs (109 atoms): 2,332 to 2,613 s each on 4 vCPUs (AMD EPYC).", "r²SCAN relaxation of the glass in our DFT code, 6 runs (109 atoms): 186 to 731 s each on 16 vCPUs (AMD EPYC, Intel Xeon).", "levels of the glass in our DFT code, once with HSE06 and twice with dielectric-dependent PBE0, 6 runs (109 atoms): 435 to 658 s each on 16 vCPUs (Intel Xeon).", "melt and quench of the insulator on the channel with PET-MAD, 10 runs (286 atoms): 554 to 1,786 s each on 16 vCPUs (AMD EPYC, Intel Xeon).", "r²SCAN relaxation of the stack in our DFT code, 10 runs (376 atoms): 370 to 1,316 s each on 16 vCPUs (AMD EPYC, Intel Xeon)."]}